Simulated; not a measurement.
{"formula": "Co2Ge", "space_group": "P4/nmm", "property": "band gap", "method": {"name": "HSE06, without phonons or spin–orbit coupling", "program": "dft", "known_error": "In our tests HSE06 closed several narrow gaps, of up to 0.3 eV, and an optical one of 0.75 eV. A zero can also be false where the real crystal has a lower symmetry."}, "notes": ["The remaining notes are on the crystal's structure and ground state.", "r²SCAN puts the magnetic metals Cr, Fe and Co too low in energy beside many of their compounds, so one that has been made can seem unstable, most of all where that element is among its competing phases.", "r²SCAN can give a metal moments that are too large, or that the real one lacks, and can choose the wrong order."], "caution": "The crystal's structure or ground state is in some doubt; see the notes after the results.", "structure": {"origin_choice": 2, "cell": {"a": 3.532, "c": 5.891}, "sites": [["Co", "2a", 0.75, 0.25, 0], ["Co", "2c", 0.25, 0.25, 0.3208], ["Ge", "2c", 0.25, 0.25, 0.7197]], "relaxed_in": "r²SCAN", "starting_structure": "a calculated one from the Alexandria database"}, "values": {"band_gap_eV": 0.0}, "measured": ["Measured on Co2Ge (hexagonal, P63/mmc): band gap 0 eV (metallic, no gap)."], "ground_state": {"method": "r²SCAN", "program": "dft", "energy_above_hull_meV_per_atom": 145, "band_gap_eV": 0.0, "magnetic_order": "ferromagnetic"}, "notes_on_the_results": {"notes": ["Neither spin has a gap at the Fermi level in HSE06.", "The remaining notes are on the crystal's structure and ground state.", "Another structure of this formula, one from the Materials Project in space group Pnma, lies 63 meV per atom below the crystal."]}, "run_times": {"this_property": ["HSE06 single point with band energies (6 atoms, 216 k-points, bands at 6 k-points, spin-polarised): 20 s on 16 vCPUs (AMD EPYC).", "HSE06 single point (6 atoms, 216 k-points, spin-polarised): 15 s on 16 vCPUs (AMD EPYC).", "Together these used 9.3 vCPU-minutes."]}}